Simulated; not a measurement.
{"formula": "Sr2TiO4", "space_group": "I4/mmm", "property": "point defect", "of": {"defect": "interstitial H"}, "method": {"name": "HSE06 supercell at one k-point, with the atoms held where r²SCAN left them after a search in PBEsol, and corrected for its size", "program": "VASP 6.6.1, with our DFT code for the band gap and the permittivities, and pydefect 0.10.1 for the correction", "known_error": "Hydrogen's levels were 0.09 eV from measured ones on average in eight semiconductors, though in wide gaps it came out deep where a shallow state is also seen."}, "notes": ["Charges from +1 to −1 were calculated, in a supercell of 63 atoms whose images lie 10.4 Å apart. There, at one mean-value k-point, away from Γ, VASP relaxed twelve defect structures with PBEsol, and then, with r²SCAN, the best at each charge that the defect held. A relaxation stops, often at its first step in the second functional, once it is predicted to gain under 4 meV more in the first or 8 meV in the second, and that gain is counted. One that runs out of steps may have up to 50 meV left. The size correction (after Kumagai and Oba) uses a static permittivity of 19 to 80 by axis.", "Only its likeliest places were calculated, so a lower one may have been missed. Only the nearest neighbours are listed, so longer bonds may be left out.", "A shallow level's depth isn't the hybrid's own, since the model takes its mass and permittivity from the study in r²SCAN. In such a compound of Ti, HSE06's gap may be too wide as well as too narrow, and the levels' depths err with it.", "The remaining notes are on the crystal's structure and ground state.", "The gap in r²SCAN is typically 20 to 30% too narrow, by our tests."], "caution": "The crystal's structure or ground state is in some doubt; see the notes after the results.", "structure": {"cell": {"a": 3.889, "c": 12.584}, "sites": [["Sr", "4e", 0, 0, 0.3547], ["Ti", "2a", 0, 0, 0], ["O", "4c", 0, 0.5, 0], ["O", "4e", 0, 0, 0.1579]], "relaxed_in": "r²SCAN", "starting_structure": "a measured one from the Crystallography Open Database"}, "values": {"host_band_gap_eV": 3.52, "stable_charges": [1, 0], "transition_levels": [{"charges": "+1/0", "above_valence_band_eV": 3.52, "below_conduction_band_eV": 0.0, "kind": "shallow donor"}]}, "ground_state": {"method": "r²SCAN", "program": "our DFT code", "energy_above_hull_meV_per_atom": 0, "magnetic_order": "none"}, "notes_on_the_results": {"notes": ["VASP then ran HSE06 on three of the defect's structures and on the perfect cell, with the atoms held. Those are the states that were stable in r²SCAN or might become so, and the hybrid hasn't tested any other charge. The valence-band top is the perfect cell's highest level, moved by r²SCAN's step from its k-point to the true top, and the gap of 3.5 eV is HSE06's by our DFT code.", "As the Fermi level rises through the gap, the defect's charge goes from +1 to 0. (+1/0) is shallow: no deeper state of its electron was found, and a hydrogen-like model with a calculated band mass of 0.66 free-electron masses binds it by under 0.01 eV. No negative state was found to be stable in the gap (though the crossing (+1/−1) lies only 0.02 eV inside the conduction band).", "Counting from the valence-band top, the study from r²SCAN's energies, in the same gap, has (+1/−1) at 3.42 eV.", "At a charge of +1, it has 1 O at 0.97 Å.", "The remaining notes are on the crystal's structure and ground state.", "Learned potentials relaxed some other structures of this formula and put them higher, and DFT didn't calculate them, so one may still be lower."]}, "run_times": {"this_property": ["Our DFT code, r²SCAN single point (7 atoms, 100 k-points): 4 s on 4 vCPUs (Intel Xeon 6975P-C).", "Our DFT code, HSE06 single point with band energies (7 atoms, 147 k-points, bands at 4 k-points): 29 s on 16 vCPUs (AMD EPYC).", "Our DFT code, r²SCAN single point with band energies (7 atoms, 243 k-points, bands at 4 k-points): 5 s on 4 vCPUs (AMD EPYC).", "Our DFT code, r²SCAN DFPT Γ-point phonons, permittivity and Born charges with their ground state (7 atoms, 147 k-points, further k-points of its own for the field's response): 22 s on 4 vCPUs (Intel Xeon 6975P-C).", "pydefect, finite-size charge corrections, 15 runs: 2 to 3 s each on 4 vCPUs (AMD EPYC), summing to 34 s.", "Its runs, timed or not, include those on the perfect crystal, and the semilocal search for the defect's structures."]}}